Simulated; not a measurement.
{"formula": "PbO", "space_group": "Cmcm", "property": "electric field gradients and quadrupole couplings", "method": {"name": "r²SCAN+rVV10", "program": "dft", "known_error": "In our tests on 74 crystals, 83 quadrupole couplings of various elements lay typically 10% from the measured ones, and within 25% four times in five, though small ones can be far off."}, "notes": ["The gradients are for atoms at rest. Vzz is the tensor's principal value of largest size. A coupling is the size of eQVzz/h, for the isotope's tabulated quadrupole moment Q (Stone, IAEA, INDC(NDS)-0833, 2021).", "Spin–orbit coupling is left out, which can move the gradients at and beside Pb. In our tests it moved some heavy elements' by next to nothing, and Bi's in Bi₂Se₃ by over half.", "We haven't compared a gradient at Pb with measurement, so the known error doesn't cover it.", "The remaining notes are on the crystal's structure and ground state.", "The gap in r²SCAN+rVV10 is typically 20 to 30% too narrow, by our tests.", "With spin–orbit coupling a gap in r²SCAN+rVV10 is usually too narrow, so it needn't be nearer the real one than the gap without."], "caution": "The crystal's structure or ground state is in some doubt; see the notes after the results.", "structure": {"cell": {"a": 3.471, "b": 12.591, "c": 3.497}, "sites": [["Pb", "4c", 0, 0.14, 0.25], ["O", "4c", 0, 0.3162, 0.25]], "relaxed_in": "r²SCAN+rVV10", "starting_structure": "a calculated one from the Open Quantum Materials Database"}, "values": {"sites": {"Pb": {"Vzz_1e21_V_per_m2": -47.2, "asymmetry": 0.02}, "O": {"Vzz_1e21_V_per_m2": 1.01, "asymmetry": 0.23, "Vzz_axis": "along b (towards a neighbouring Pb)", "isotope": "17O", "quadrupole_coupling_size_MHz": 0.625, "highest_NQR_line_MHz": 0.185}}}, "ground_state": {"method": "r²SCAN+rVV10", "program": "dft", "energy_above_hull_meV_per_atom": 53, "magnetic_order": "none"}, "notes_on_the_results": {"notes": ["By Löwdin's projections, O's p orbital along the axis of Vzz holds 1.64 electrons, and the two across it 1.66 each on average. These counts move charge from anions to cations, so they compare only between sites with like neighbours, and to about 0.03 electron. In our tests an imbalance of under 0.2 electron followed the gradient poorly.", "The remaining notes are on the crystal's structure and ground state.", "The crystal lies 53 meV per atom above another structure of this formula, a measured one (COD 9012701) in space group P4/nmm."]}, "run_times": {"this_property": ["r²SCAN+rVV10 single point with electric field gradients (4 atoms, 540 k-points): 6 s on 4 vCPUs (AMD EPYC).", "r²SCAN+rVV10 single point (4 atoms, 540 k-points): 7 s on 4 vCPUs (AMD EPYC).", "Together these used 52 vCPU-seconds."]}}